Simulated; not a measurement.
{"formula": "Ti2AuZn6", "space_group": "Cmmm", "property": "Bader charges", "method": {"name": "r²SCAN, with Bader's analysis of the density", "program": "our DFT code", "known_error": "In our tests on over 100 crystals, our DFT code's and VASP's mean charges of an element differed by 0.01 e in the median, and by about 0.3 e at most, in perchlorates, where our DFT code's match a calculation with all the electrons."}, "notes": ["Sites are numbered by element in the order of the structure's list, and are given only where an element's atoms differ by 0.05 e or more.", "A Bader charge is not an oxidation state: in a salt it's usually smaller, and in an alloy it also counts how the atoms share the space.", "Our own script averages the atoms' charges, and gives any maximum of the density on a bond between two like atoms of a non-metal or metalloid to those atoms.", "Electrons between the atoms, as in an electride, count as an atom's unless the density has a maximum there.", "The values leave out spin–orbit coupling."], "caution": "The crystal's structure or ground state is in some doubt; see the notes after the results.", "values": {"mean_charges_e": {"Ti": 1.32, "Au": -1.22, "Zn": -0.24}, "charges_of_unlike_sites_e": {"Zn1": -0.01, "Zn2": -0.35}, "mean_basin_volumes_Å3": {"Ti": 12.1, "Au": 22.1, "Zn": 15.3}}, "structure": {"cell": {"a": 6.52, "b": 10.686, "c": 3.959}, "sites": [["Ti", "4i", 0, 0.2875, 0], ["Au", "2c", 0.5, 0, 0.5], ["Zn", "4g", 0.2075, 0, 0], ["Zn", "8q", 0.1881, 0.1453, 0.5]], "relaxed_in": "r²SCAN", "starting_structure": "a calculated one from the Alexandria database"}, "ground_state": {"method": "r²SCAN", "program": "our DFT code", "energy_above_hull_meV_per_atom": 95, "magnetic_order": "antiferromagnetic", "kind_of_order_is_decided_in_this_method": false}, "notes_on_the_results": {"notes": ["The remaining notes are on the crystal's structure and ground state.", "The magnetic order is undecided, since the lowest states are too close to rank with confidence. Only some starts reach its moments, and DFT often gives such a metal moments that the real one lacks, so this one's may not be real."]}, "run_times": {"this_property": ["Our DFT code, r²SCAN single point with Bader charges (18 atoms, 384 k-points, spin-polarised): 67 s on 16 vCPUs (Intel Xeon)."]}}